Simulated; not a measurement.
{"formula": "La5Si3", "space_group": "P6_3/mcm", "property": "orbital make-up of the electronic states", "method": {"name": "r²SCAN, with Löwdin's projections of the states", "program": "our DFT code", "known_error": "In our tests on 61 crystals, our DFT code and VASP agreed within 0.05 eV on a centre and 1 point on a share nine times in ten, but another choice of orbitals often changes a share by 10 to 60% of itself, and typically moves a centre by 0.1 eV, or by 0.3 for an early metal's d and 0.7 for a metal's p."}, "notes": ["Our DFT code projects the states on free atoms' orbitals, made orthogonal by Löwdin's method, and our own script averages over energy, so counts and shares are approximate.", "A shell's centre is the mean energy of the middle 80% of its filled states, over all its element's atoms, and its marks are the means around their 10% and 90% points. Its count includes its share of the bonds, so a formally empty shell has one too.", "Energies are from the Fermi level, and states are counted down to −12 eV, or −17 for La 5d and Si 3p. A shell may have gaps between its marks, so its centre is a mean and needn't be a level. Weight in a distant band can pull a mark far out, and the centre too.", "Densities of states are of both spins, and are converged to about 5%, except beside narrow peaks and in dips. Those at the Fermi level are averaged over about 0.1 eV, so beside a steep edge they take in its tail.", "The rest of the states lies in shells that aren't named, such as most elements' outer s, or in no orbital, as between the atoms. Most metals' empty p shells aren't projected on, so their neighbours' counts and shares take in part of that weight.", "The d shell of La is wide enough to take in part of the neighbours' states, so its weight in the filled states and at the Fermi level can be too high.", "The f shell of La is empty in the free atom, so its count is mixed in from other states, and its weight in the filled states and at the Fermi level depends much on the projection.", "The remaining notes are on the crystal's structure and ground state.", "A real form can lie above another if it is made at high pressure or temperature. DFT can also misrank two forms, as r²SCAN puts rutile above anatase, and hcp Co above bcc.", "r²SCAN can give a metal moments that are too large, or that the real one lacks, and can choose the wrong order."], "caution": "The crystal's structure or ground state is in some doubt; see the notes after the results.", "structure": {"cell": {"a": 9.05, "c": 6.808}, "sites": [["La", "4d", "1/3", "2/3", 0], ["La", "6g", 0.2611, 0, 0.25], ["Si", "6g", 0.6147, 0, 0.25]], "relaxed_in": "r²SCAN", "starting_structure": "a calculated one from the Materials Project"}, "values": {"filled_shells": {"La 5d": {"electrons_per_atom": 2.1, "centre_eV": -1.67, "lower_mark_eV": -5.5, "upper_mark_eV": -0.3}, "La 4f": {"electrons_per_atom": 0.1, "centre_eV": -1.18, "lower_mark_eV": -3.5, "upper_mark_eV": -0.3}, "Si 3p": {"electrons_per_atom": 3.0, "centre_eV": -1.59, "lower_mark_eV": -2.6, "upper_mark_eV": -0.7}}, "states_at_the_fermi_level_per_eV_per_atom": 0.69, "mean_states_per_eV_per_atom_in_ranges_from_the_fermi_level": {"−1.5 to 0 eV": 0.94, "−0.3 to 0 eV": 0.67, "0 to 0.3 eV": 0.72, "0 to 1.5 eV": 1.04}, "shares_at_the_fermi_level_percent": {"La 5d": 79, "Si 3p": 7, "La 4f": 6, "the rest": 7}, "states_at_the_fermi_level_per_eV_per_atom_of_its_element": {"La 5d": 0.87, "La 4f": 0.068, "Si 3p": 0.13}}, "ground_state": {"method": "r²SCAN", "program": "our DFT code", "energy_above_hull_meV_per_atom": 31, "magnetic_order": "ferromagnetic", "kind_of_order_is_decided_in_this_method": false}, "notes_on_the_results": {"notes": ["Within 1.5 eV of the Fermi level the density of states, per eV and atom and averaged over about 0.1 eV, is highest (1.47) at the upper end of that range. Within 1.5 eV of the Fermi level it is lowest (0.44) at −0.40 eV.", "The remaining notes are on the crystal's structure and ground state.", "The crystal lies 31 meV per atom above another structure of this formula, a measured one (COD 1531377) in space group I4/mcm.", "The magnetic order is undecided, since the lowest states are too close to rank with confidence."]}, "run_times": {"this_property": ["Our DFT code, r²SCAN single point with density of states (16 atoms, 5×5×5 k-mesh, 810-point k-mesh for the density of states, spin-polarised): 76 s on 16 vCPUs (AMD EPYC)."]}}